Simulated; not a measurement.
{"material": "amorphous SiO₂/largely crystalline HfO₂ with an oxide layer of 75% Sr and 25% Sn", "family": "dipole layers between amorphous silica and largely crystalline hafnia", "design": {"dopant": "Sr", "codopant": "Sn", "share": 25}, "added_cations_1e14_per_cm2": {"Sn": 1.81, "Sr": 5.44}, "method": "Learned potentials made this structure. NEP89 quenched the two films, and PET-MAD relaxed them, and then, with every mass set to 25 u, melted the middle of the stack at 5000 K, held it at 3200 K for 4.5 ps, cooled it to 1400 K in 9 ps and then to 100 K, and relaxed it. r²SCAN at 500 eV (PAW, Γ point, dipole correction) then relaxed it for up to 12 steps, towards 0.12 eV/Å. Atoms tagged 0 stayed where the potentials put them, and those tagged 2 moved as one body. The undoped stacks' and crystalline oxides' values were calculated beforehand in the DFT code, with the same PAW files. A threshold shift is the vacuum step of a blank, which is the same stack with a layer of HfO₂, less this stack's.", "check_against_measurements": "This method missed its check: for six elements, differences between mean shifts were 0.32 V off, where 0.25 was allowed and predicting no change gives 0.44. That supports a large change's direction, and not its size. The other quantities are unchecked. No measured shift was compared for Sn. Measured with Sr alone, in other stacks: the most negative of five caps of unknown dose (Kirsch et al., Applied Physics Letters, 2008), whose shifts were 0.25 to 0.6 V in size (Sivasubramani et al., VLSI Symposium 2007).", "limits": "There is no silicon channel, gate metal or fixed charge, and the layer was put at the interface by hand. The potentials have no explicit long-range electrostatics. PET-MAD's energies favour large dipoles more than r²SCAN's do, so it probably exaggerates differences between layers. The slab's free faces can set its gap. The melt's height is fixed by an assumed volume for each oxide, which the added thickness mostly repeats.", "note": "This is one small glass. Its step scatters from glass to glass by 0.6 to 1.2 V, depending on the layer, so only the mean of many is a prediction. A state's shares are as the DFT code divides it among the atoms, and another division would give other shares.", "zero_of_the_shifts": "The blank only adds HfO₂ to HfO₂, which should shift nothing, yet its vacuum step lies 0.26 ± 0.05 V from that of the stack with no layer, for an unknown cause. So the zero of these shifts is unsure by about that much, and those from the blank were mostly more negative than the measured ones.", "threshold_shift_of_all_cells_V": {"mean": -0.89, "standard_error": 0.088, "cells": 121, "mean_from_the_stack_with_no_layer": -0.623}, "r2SCAN": {"vacuum_step_hafnia_less_silica_eV": -0.382, "slab_gap_eV": 2.218, "highest_filled_state_shares": {"O": 0.93, "Si": 0.0, "Hf": 0.05, "Sr": 0.02, "Sn": 0.0}, "lowest_empty_state_shares": {"O": 0.55, "Si": 0.06, "Hf": 0.02, "Sr": 0.02, "Sn": 0.34}, "threshold_shift_V": -1.203, "largest_force_left_eV_per_angstrom": 0.071, "dopants": {"Sn": {"effective_coordination_number": 4.74, "oxygen_bond_angstrom": 2.028, "share_of_its_oxygens_on_Si": 0.6, "share_of_its_oxygens_on_Hf": 0.4}, "Sr": {"effective_coordination_number": 4.94, "oxygen_bond_angstrom": 2.52, "share_of_its_oxygens_on_Si": 0.5, "share_of_its_oxygens_on_Hf": 0.55}}, "Si_O_Si_bridges": 42, "oxygens_on_one_Si": 13, "O_O_bonds": 0}, "structure_from_the_learned_potentials": {"cell_angstrom": [10.5, 10.5, 29.0], "elements": "O O Si O O O O Si O O O Si O O O Si O Si Si O O O O O O O Si O Si Si O O O Si O O Si O Si O Si O O O O Si O O Si O Si O O O O Si O O Si O O Si Si O O Si Si O Si Si O O O Hf O Hf O Hf Hf Hf Hf Hf O O O O O Hf O O O O O O O Hf O Hf O Hf O Hf O O Hf O Hf O Hf O O O Hf O O O O Hf O O O O O Hf O Hf Hf O O O Hf O Hf O O O O Hf O Hf O O O O O O O O Sr O O O Sn Sr O Sr O Sr Sr O Sn Sr", "tags": "011101100111100111110100110110010101000001100110000011000111101100001101111222121222221211121211222122211122121111222122121211211211111122222121111111111111111111", "positions_angstrom": [[8.967, 6.445, 8.206], [3.721, 8.696, 12.796], [3.652, 1.571, 12.606], [5.216, 6.567, 9.86], [9.405, 0.626, 8.092], [8.675, 9.936, 15.298], [9.326, 4.971, 10.356], [9.169, 3.607, 6.337], [5.308, 5.463, 5.378], [4.601, 0.467, 13.385], [0.395, 0.622, 16.279], [9.787, 9.926, 16.401], [6.313, 9.268, 13.943], [7.286, 8.563, 7.97], [1.901, 3.538, 7.619], [1.838, 10.074, 10.958], [8.614, 10.488, 10.581], [1.949, 4.318, 9.082], [9.739, 10.303, 9.43], [2.876, 9.583, 9.81], [4.008, 9.13, 7.459], [3.524, 4.764, 9.255], [6.119, 5.39, 7.811], [0.86, 5.498, 8.879], [5.539, 10.206, 11.195], [8.046, 1.251, 12.767], [3.455, 10.267, 8.454], [9.402, 2.435, 10.838], [5.183, 9.423, 12.615], [6.698, 5.622, 6.259], [3.082, 10.198, 5.297], [0.622, 0.218, 10.113], [2.336, 0.606, 7.63], [6.833, 7.82, 14.542], [7.866, 4.524, 5.912], [9.781, 4.284, 12.744], [9.377, 0.523, 6.465], [7.292, 7.122, 5.903], [1.704, 3.716, 6.016], [3.676, 7.601, 5.163], [1.979, 0.696, 6.035], [2.359, 0.736, 11.963], [5.863, 7.953, 11.991], [3.804, 6.419, 7.343], [4.608, 0.813, 8.977], [10.134, 3.822, 11.17], [6.828, 1.825, 10.291], [8.884, 2.026, 6.013], [8.414, 7.812, 8.88], [9.402, 3.874, 7.922], [4.685, 5.792, 8.534], [0.396, 0.261, 5.888], [1.203, 3.698, 10.512], [3.131, 2.832, 13.441], [2.661, 4.949, 5.453], [9.754, 5.168, 8.827], [0.123, 4.007, 5.655], [0.377, 6.887, 20.063], [8.135, 1.457, 11.215], [6.704, 5.47, 11.843], [7.744, 7.425, 10.295], [7.172, 8.71, 6.336], [2.194, 8.408, 13.244], [4.455, 2.12, 11.285], [8.358, 9.813, 5.967], [4.127, 9.036, 5.842], [3.829, 6.07, 5.76], [2.122, 2.226, 5.459], [6.381, 6.864, 10.982], [5.369, 1.108, 10.402], [5.762, 9.239, 5.67], [9.727, 8.722, 9.09], [8.998, 2.011, 18.108], [7.38, 3.108, 18.578], [2.056, 7.18, 18.199], [3.856, 9.392, 22.302], [0.355, 5.511, 23.782], [2.103, 1.555, 23.406], [3.864, 8.364, 18.437], [7.352, 4.148, 22.312], [5.511, 5.668, 19.696], [2.104, 6.808, 23.41], [9.094, 5.558, 21.831], [7.356, 7.956, 23.837], [9.092, 0.307, 21.819], [0.354, 7.954, 23.833], [3.904, 9.628, 20.154], [0.354, 4.145, 22.308], [5.631, 9.592, 18.17], [2.101, 9.753, 18.28], [7.366, 1.683, 20.06], [5.607, 8.278, 22.022], [5.998, 1.761, 17.887], [2.103, 5.557, 21.827], [9.138, 7.309, 18.282], [0.387, 8.325, 18.649], [7.352, 2.703, 23.835], [7.354, 9.394, 22.302], [9.1, 3.032, 22.019], [9.088, 5.826, 19.755], [9.103, 8.278, 22.018], [0.353, 9.393, 22.304], [7.348, 0.261, 23.777], [0.243, 4.387, 20.138], [7.307, 8.269, 18.362], [0.259, 9.715, 20.167], [9.1, 1.557, 23.405], [5.602, 3.031, 22.021], [2.208, 0.581, 19.794], [5.605, 5.56, 21.829], [3.84, 1.61, 19.496], [3.874, 6.914, 19.902], [0.147, 3.396, 18.125], [7.295, 4.386, 20.205], [3.855, 0.258, 23.775], [2.106, 3.028, 22.016], [0.354, 2.701, 23.828], [9.123, 0.611, 19.635], [5.601, 0.308, 21.817], [3.854, 7.952, 23.833], [7.227, 6.91, 19.842], [2.104, 8.278, 22.018], [5.488, 7.007, 17.971], [5.606, 6.807, 23.415], [0.518, 3.745, 16.222], [5.851, 5.774, 16.23], [5.602, 1.554, 23.405], [4.093, 5.074, 15.816], [3.902, 4.426, 20.166], [0.346, 0.26, 23.775], [5.622, 0.575, 19.593], [5.652, 6.723, 14.389], [2.14, 5.689, 19.733], [7.497, 9.639, 19.989], [2.077, 6.877, 13.716], [0.626, 1.7, 19.348], [7.351, 5.511, 23.792], [9.103, 6.808, 23.414], [3.851, 2.7, 23.835], [3.854, 4.144, 22.309], [2.101, 0.305, 21.822], [3.198, 1.154, 16.135], [3.854, 5.51, 23.784], [5.962, 4.512, 17.928], [9.139, 9.826, 17.961], [1.6, 9.544, 14.257], [1.958, 4.456, 18.198], [7.27, 4.7, 15.048], [9.068, 9.551, 13.003], [8.957, 4.554, 18.187], [0.363, 8.626, 16.527], [8.183, 7.268, 13.725], [2.156, 9.978, 16.152], [3.858, 3.096, 17.492], [3.649, 8.666, 16.399], [3.995, 5.304, 13.261], [7.058, 7.779, 16.168], [1.012, 2.242, 14.561], [5.517, 0.227, 15.827], [1.295, 8.818, 11.864], [8.043, 5.269, 13.341], [1.736, 6.011, 16.048]]}, "structure_after_r2SCAN": {"cell_angstrom": [10.5, 10.5, 29.0], "elements": "O O Si O O O O Si O O O Si O O O Si O Si Si O O O O O O O Si O Si Si O O O Si O O Si O Si O Si O O O O Si O O Si O Si O O O O Si O O Si O O Si Si O O Si Si O Si Si O O O Hf O Hf O Hf Hf Hf Hf Hf O O O O O Hf O O O O O O O Hf O Hf O Hf O Hf O O Hf O Hf O Hf O O O Hf O O O O Hf O O O O O Hf O Hf Hf O O O Hf O Hf O O O O Hf O Hf O O O O O O O O Sr O O O Sn Sr O Sr O Sr Sr O Sn Sr", "tags": "011101100111100111110100110110010101000001100110000011000111101100001101111222121222221211121211222122211122121111222122121211211211111122222121111111111111111111", "positions_angstrom": [[8.967, 6.445, 8.206], [3.64, 8.552, 12.652], [3.567, 1.43, 12.606], [5.215, 6.585, 9.826], [9.405, 0.626, 8.092], [8.509, 9.474, 15.071], [9.326, 4.931, 10.346], [9.169, 3.607, 6.337], [5.308, 5.463, 5.378], [4.519, 0.309, 13.338], [0.156, 0.256, 16.077], [9.588, 9.528, 16.203], [6.172, 9.075, 13.916], [7.286, 8.563, 7.97], [1.901, 3.538, 7.619], [1.799, 9.967, 10.911], [8.572, 10.425, 10.507], [1.943, 4.312, 9.079], [9.736, 10.275, 9.402], [2.874, 9.548, 9.779], [4.008, 9.13, 7.459], [3.521, 4.764, 9.252], [6.119, 5.39, 7.811], [0.86, 5.498, 8.879], [5.514, 10.12, 11.172], [8.205, 1.103, 12.763], [3.455, 10.267, 8.454], [9.39, 2.374, 10.768], [5.112, 9.286, 12.564], [6.698, 5.622, 6.259], [3.082, 10.198, 5.297], [0.609, 0.185, 10.094], [2.336, 0.606, 7.63], [6.752, 7.622, 14.453], [7.866, 4.524, 5.912], [9.754, 4.17, 12.701], [9.377, 0.523, 6.465], [7.292, 7.122, 5.903], [1.704, 3.716, 6.016], [3.676, 7.601, 5.163], [1.979, 0.696, 6.035], [2.275, 0.595, 11.971], [5.865, 7.873, 11.942], [3.804, 6.419, 7.343], [4.608, 0.813, 8.977], [10.124, 3.755, 11.13], [6.802, 1.783, 10.388], [8.884, 2.026, 6.013], [8.414, 7.812, 8.88], [9.402, 3.874, 7.922], [4.685, 5.792, 8.534], [0.396, 0.261, 5.888], [1.196, 3.653, 10.477], [3.013, 2.671, 13.435], [2.661, 4.949, 5.453], [9.754, 5.168, 8.827], [0.123, 4.007, 5.655], [0.213, 6.512, 19.858], [8.162, 1.377, 11.216], [6.699, 5.36, 11.707], [7.769, 7.412, 10.302], [7.172, 8.71, 6.336], [2.119, 8.175, 13.062], [4.39, 2.022, 11.311], [8.358, 9.813, 5.967], [4.127, 9.036, 5.842], [3.829, 6.07, 5.76], [2.122, 2.226, 5.459], [6.394, 6.795, 10.941], [5.348, 1.046, 10.43], [5.762, 9.239, 5.67], [9.745, 8.701, 9.047], [8.81, 1.645, 17.903], [7.199, 2.749, 18.367], [1.891, 6.818, 17.98], [3.676, 9.016, 22.085], [0.174, 5.135, 23.565], [1.923, 1.18, 23.189], [3.683, 8.014, 18.248], [7.172, 3.772, 22.095], [5.331, 5.308, 19.492], [1.924, 6.432, 23.193], [8.914, 5.183, 21.614], [7.176, 7.58, 23.62], [8.912, -0.068, 21.602], [0.174, 7.578, 23.616], [3.702, 9.27, 19.946], [0.174, 3.769, 22.091], [5.453, 9.25, 18.01], [1.901, 9.397, 18.079], [7.181, 1.322, 19.848], [5.427, 7.902, 21.805], [5.791, 1.428, 17.694], [1.923, 5.182, 21.61], [8.965, 6.948, 18.105], [0.215, 7.946, 18.458], [7.171, 2.327, 23.618], [7.173, 9.018, 22.086], [8.92, 2.656, 21.802], [8.912, 5.449, 19.544], [8.923, 7.902, 21.802], [0.173, 9.017, 22.087], [7.168, -0.115, 23.56], [0.059, 4.008, 19.913], [7.14, 7.927, 18.209], [0.073, 9.344, 19.954], [8.92, 1.182, 23.188], [5.422, 2.656, 21.804], [2.017, 0.225, 19.59], [5.425, 5.184, 21.612], [3.641, 1.249, 19.266], [3.691, 6.555, 19.706], [-0.045, 3.026, 17.903], [7.119, 4.018, 19.988], [3.675, -0.118, 23.558], [1.925, 2.653, 21.799], [0.174, 2.326, 23.611], [8.94, 0.252, 19.431], [5.421, -0.067, 21.6], [3.674, 7.577, 23.616], [7.046, 6.538, 19.652], [1.924, 7.903, 21.801], [5.294, 6.674, 17.788], [5.425, 6.431, 23.198], [0.318, 3.402, 16.006], [5.697, 5.502, 16.059], [5.422, 1.178, 23.188], [3.942, 4.838, 15.611], [3.731, 4.056, 19.932], [0.166, -0.115, 23.558], [5.427, 0.236, 19.409], [5.592, 6.496, 14.232], [1.968, 5.32, 19.515], [7.327, 9.282, 19.807], [2.016, 6.63, 13.471], [0.435, 1.329, 19.13], [7.171, 5.136, 23.576], [8.923, 6.433, 23.198], [3.671, 2.325, 23.618], [3.674, 3.769, 22.092], [1.921, -0.07, 21.606], [2.926, 0.864, 15.943], [3.674, 5.135, 23.567], [5.806, 4.183, 17.701], [8.924, 9.458, 17.75], [1.438, 9.245, 14.086], [1.768, 4.102, 17.974], [7.14, 4.41, 14.887], [9.02, 9.266, 12.808], [8.78, 4.195, 17.966], [0.186, 8.253, 16.335], [8.112, 7.054, 13.643], [1.943, 9.66, 15.99], [3.672, 2.787, 17.275], [3.491, 8.406, 16.212], [3.914, 5.057, 13.1], [6.929, 7.48, 16.072], [0.808, 1.895, 14.361], [5.246, -0.082, 15.758], [1.24, 8.641, 11.684], [7.96, 5.072, 13.259], [1.54, 5.651, 15.822]]}, "run_times": ["melt and quench of 2 cells with the learned potential PET-MAD, 64 runs (162 atoms): 2,131 to 4,715 s each on 4 vCPUs (AMD EPYC, Intel Xeon).", "r²SCAN relaxation, 127 runs (162 atoms): 116 to 2,075 s each on 16 vCPUs (AMD EPYC, Intel Xeon).", "HSE06 single point, 3 runs (162 atoms): 518 to 958 s each on 16 vCPUs (AMD EPYC)."]}